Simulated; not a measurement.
{"formula": "Ba3YRu2O9", "space_group": "P6_3/mmc", "property": "altermagnetism and spin splitting", "method": {"name": "r²SCAN", "program": "dft", "known_error": "Its classing of a given order agreed with a second analysis for all 137 antiferromagnets in our tests, so it is as sure as the calculated order and structure."}, "notes": ["The remaining notes are on the crystal's structure and ground state.", "r²SCAN can choose the wrong magnetic order, or give one to a crystal that really has none."], "caution": "The crystal's structure or ground state is in some doubt; see the notes after the results.", "values": {"is_altermagnet": false, "largest_spin_moment_within_a_sphere_μB": 1.36, "best_other_order_less_best_altermagnet_meV_per_magnetic_atom": -94}, "structure": {"cell": {"a": 5.911, "c": 14.463}, "sites": [["Ba", "2b", 0, 0, 0.25], ["Ba", "4f", "1/3", "2/3", 0.0982], ["Y", "2a", 0, 0, 0], ["Ru", "4f", "1/3", "2/3", 0.6617], ["O", "6h", 0.5111, 0.0222, 0.25], ["O", "12k", 0.1757, 0.3514, 0.5886]], "relaxed_in": "r²SCAN", "starting_structure": "a calculated one from the Materials Project"}, "ground_state": {"method": "r²SCAN", "program": "dft", "energy_above_hull_meV_per_atom": 0, "magnetic_order": "antiferromagnetic"}, "notes_on_the_results": {"notes": ["In the calculated order, spins are parallel out to 2.55 Å, and opposed in all of the Ru–Ru pairs at 5.79 Å and in none at 5.91 Å. The real crystal's pattern can be another.", "It isn't an altermagnet, since an inversion takes one spin's atoms to the other's, which makes the two spins' bands the same at every k-point. Of the orders that were searched, the best altermagnet lies 94 meV per Ru higher. That compares the best order of each sort on the structure and k-points of the search's rougher runs, and so leaves out what each gains by relaxing.", "The remaining notes are on the crystal's structure and ground state.", "Without a U, the gap in r²SCAN of a compound with moments on an open d shell can be several times too narrow.", "The ground state leaves out spin–orbit coupling, which is strong on Ru, and can change or remove the moments, and with them the order and any gap."]}}